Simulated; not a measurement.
{"formula": "TmAu", "space_group": "Pm-3m", "property": "Mössbauer parameters", "of": {"nucleus": "197Au"}, "method": {"name": "r²SCAN", "program": "our DFT code", "known_error": "In our tests on ten salts, and no alloy, its splittings missed the measured ones by 0.4 mm/s on average, and by as much where they were small."}, "notes": ["The parameters are for atoms at rest. They are calculated with harder PAW data than usual. Velocities are for the γ ray of 77.3 keV.", "The line was fitted to shifts from −1.47 to +2.45 mm/s, so one outside that range may be further off.", "The values leave out spin–orbit coupling.", "The remaining notes are on the crystal's structure and ground state.", "A real form can lie above another if it is made at high pressure or temperature. DFT can also misrank two forms, as r²SCAN puts rutile above anatase, and hcp Co above bcc.", "Tm is calculated as trivalent, with its 4f electrons held in the core, so their moment and levels are left out. Its PAW file is pslibrary's, regenerated with an added f projector that was set by agreement with VASP.", "The ground state's values with spin–orbit coupling are our DFT code's without it, plus the changes that VASP finds in r²SCAN, since our DFT code can't add it with our PAW files that hold 4f electrons in the core."], "values": {"sites": {"Au": {"isomer_shift_mm_per_s": null, "quadrupole_splitting_mm_per_s": 0}}}, "structure": {"cell": {"a": 3.521}, "sites": [["Tm", "1a", 0, 0, 0], ["Au", "1b", 0.5, 0.5, 0.5]], "relaxed_in": "r²SCAN", "starting_structure": "a measured one from the Crystallography Open Database"}, "ground_state": {"method": "r²SCAN", "program": "our DFT code", "energy_above_hull_meV_per_atom": 28, "magnetic_order_without_4f_moments": "none"}, "notes_on_the_results": {"notes": ["At Au the isomer shift comes out as +6.16 mm/s.", "By Löwdin's projections, Au's d orbitals hold 9.57 electrons. These counts move charge from anions to cations, so they compare only between sites with like neighbours, and to about 0.03 electron.", "The isomer shift is against a source in Pt, from the density at the nucleus by a straight line that is fitted to the measured shifts of 12 sites. It misses those by nearly a fifth of their range, so the shift isn't given as a value. Any hyperfine field from the 4f moments of Tm is left out.", "The remaining notes are on the crystal's structure and ground state.", "The crystal lies 28 meV per atom above another structure of this formula, one from the Materials Project in space group Cmcm."]}, "run_times": {"this_property": ["Our DFT code, r²SCAN single point with electric field gradients, 2 runs (2 atoms, 800 eV cutoff): 21 s (9,826 k-points) and 38 s (24,334 k-points) on 4 vCPUs (AMD EPYC).", "Our DFT code, r²SCAN single point (2 atoms, 5,324 k-points): 7 s on 4 vCPUs (AMD EPYC).", "Together these used 4.4 vCPU-minutes."]}}